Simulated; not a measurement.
{"formula": "SrAl2S4", "space_group": "Fddd", "property": "point defect", "of": {"defect": "Cl on S's site", "site": ["S", "32h", 0.0009, 0.2503, 0.6693]}, "method": {"name": "HSE06 supercell at one k-point, with the atoms held where r²SCAN left them after a search in PBEsol, and corrected for its size", "program": "VASP 6.6.1, with our DFT code for the band gap and the permittivities, and pydefect 0.10.1 for the correction", "known_error": "Twenty donors' levels were 0.13 eV from measured ones on average, but the eight deeper than 0.1 eV were 0.3 off and the worst 1.2."}, "notes": ["The remaining notes are on the crystal's structure and ground state.", "The gap in r²SCAN is typically 20 to 30% too narrow, by our tests."], "caution": "Some of these results are doubtful; see the notes after them.", "structure": {"origin_choice": 2, "cell": {"a": 12.174, "b": 20.55, "c": 21.04}, "sites": [["Sr", "8a", 0.125, 0.125, 0.125], ["Sr", "8b", 0.125, 0.125, 0.625], ["Sr", "16g", 0.125, 0.125, 0.3736], ["Al", "32h", 0.084, 0.303, 0.2499], ["Al", "32h", 0.1219, 0.2627, 0.7504], ["S", "32h", 0.0007, 0, 0.9189], ["S", "32h", 0.0009, 0.2503, 0.6693], ["S", "32h", 0.0097, 0.3459, 0.4992], ["S", "32h", 0.014, 0.0747, 0.7507]], "relaxed_in": "r²SCAN", "starting_structure": "a calculated one from the Materials Project"}, "values": {"host_band_gap_eV": 4.81, "stable_charges": [1, -1, -2], "transition_levels": [{"charges": "+1/-1", "above_valence_band_eV": 3.7, "below_conduction_band_eV": 1.11}, {"charges": "-1/-2", "above_valence_band_eV": 4.58, "below_conduction_band_eV": 0.23}]}, "ground_state": {"method": "r²SCAN", "program": "our DFT code", "energy_above_hull_meV_per_atom": 0, "magnetic_order": "none"}, "notes_on_the_results": {"notes": ["Charges from +1 to −3 were calculated, in a supercell of 56 atoms whose images lie 11.9 Å apart. There, at one mean-value k-point, away from Γ, VASP relaxed 23 defect structures with PBEsol, and then, with r²SCAN, the best at each charge that the defect held. A relaxation stops, often at its first step in the second functional, once it is predicted to gain under 4 meV more in the first or 8 meV in the second, and that gain is counted. One that runs out of steps may have up to 50 meV left. The size correction (after Kumagai and Oba) uses a static permittivity of 7.4 to 8.2 by axis. Of three sites it is on the one that is lowest at a charge of +1, by 0.02 and 0.04 eV in PBEsol. Its other charges were started only there, and on another site its levels may differ. Of the four sites that S has, only three were calculated.", "VASP then ran HSE06 on five of the defect's structures and on the perfect cell, with the atoms held. Those are the states that were stable in r²SCAN or might become so, and the hybrid hasn't tested any other charge. The valence-band top is the perfect cell's highest level, moved by r²SCAN's step from its k-point to the true top, and the gap of 4.8 eV is HSE06's by our DFT code.", "As the Fermi level rises through the gap, the defect's charge goes from +1 to −1, then −2. (+1/−1) lies 3.70 eV above the valence-band top and 1.11 eV below the conduction-band bottom. It takes more than one electron at once (negative U), and there the charge 0 lies 0.16 eV higher. (−1/−2) lies 4.58 eV above the valence-band top and 0.23 eV below the conduction-band bottom.", "Counting from the valence-band top, the study from r²SCAN's energies, in the same gap, has (+1/−1) at 3.72 eV; (−1/−2) at 4.58 eV.", "At a charge of +1, it has 2 Al at 2.38 Å and 2 Sr at 3.32 Å, where S had 2 Al at 2.27 Å and 2 Sr at 3.13 Å. At a charge of −1, it has 2 Sr at 2.85 to 2.94 Å, 3 Al at 2.95 to 3.40 Å and 7 S at 3.22 to 3.46 Å, where S had 2 Al at 2.27 Å and 2 Sr at 3.13 Å (of which 1 Sr is now 5.15 Å away and 1 Al is now 4.60 Å away), and lies 3.0 Å off the site. At a charge of −2, with one unpaired electron and 61% of the atoms' spin on two Al, it has 2 Sr at 2.87 to 2.93 Å, 3 Al at 2.89 to 3.36 Å and 7 S at 3.19 to 3.40 Å, where S had 2 Al at 2.27 Å and 2 Sr at 3.13 Å (of which 1 Sr is now 5.07 Å away and 1 Al is now 4.64 Å away), and lies 3.1 Å off the site.", "That near the conduction-band bottom, and at so high a charge, (−1/−2) may not lie in the gap at all, given the error of the correction for the cell's size.", "At a charge of −1 and −2 it has moved so far that it is really an interstitial beside a vacancy. Only the nearest neighbours are listed, so longer bonds may be left out.", "HSE06 often makes so wide a gap too narrow, by a few tenths of an eV or, in the widest, by over 2 eV, so levels may lie further from one edge or both than is given, and one just inside the true gap may be missed."]}, "run_times": {"this_property": ["Our DFT code, r²SCAN single point (56 atoms, 2×2×2 k-mesh): 31 s on 4 vCPUs (AMD EPYC).", "Our DFT code, HSE06 single point with band energies (56 atoms, 4 k-points, bands at 1 k-point): 3.6 min on 32 vCPUs (AMD EPYC).", "Our DFT code, r²SCAN single point with band energies (56 atoms, 3×3×3 k-mesh, bands at 4 k-points): 23 s on 16 vCPUs (AMD EPYC).", "Our DFT code, r²SCAN DFPT Γ-point phonons, permittivity and Born charges with their ground state (56 atoms, 2×2×2 k-mesh, further k-points of its own for the field's response): 3.5 min on 16 vCPUs (AMD EPYC).", "pydefect, finite-size charge corrections, 28 runs: 2 to 3 s each on 4 vCPUs, summing to 59 s.", "Its runs, timed or not, include those on the perfect crystal, and the semilocal search for the defect's structures."]}}